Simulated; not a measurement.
{"formula": "Cs3TlF6", "space_group": "I4/mmm", "property": "phonon spectrum", "method": {"name": "harmonic phonons by finite displacements in r²SCAN", "program": "Our DFT code for the forces and phonopy 4.13 for the interpolation, with our own scripts for the force constants and sums", "known_error": "In our tests of r²SCAN, 11 of 136 crystals with a measured structure had an imaginary mode, and in 7 crystals whose lowest mode was at 20i to 73i cm⁻¹, VASP's lay within 9 cm⁻¹ of it."}, "notes": ["The force constants are from frozen waves at 4 distinct wavevectors, on a superlattice that is at least 13 Å across.", "The LO–TO splitting is from Born charges and ε∞ found by perturbation theory in our DFT code with r²SCAN.", "The zone's boundary is listed only where a wave doubles the cell.", "The dispersion's lines are in the reciprocal axes of the conventional cell, and run from Γ up to the wave that doubles the primitive cell. A point with * is interpolated, which is least sure for the lowest branches, and can make a real mode imaginary. At ζ = 0 the longitudinal modes have their shift for that direction.", "A negative frequency is an imaginary one.", "Wavevectors q are in the reciprocal axes of the conventional cell.", "The vibrations are calculated without spin–orbit coupling, which can shift them with such heavy atoms.", "The remaining notes are on the crystal's structure and ground state.", "A real form can lie above another if it is made at high pressure or temperature. DFT can also misrank two forms, as r²SCAN puts rutile above anatase, and hcp Co above bcc.", "The gap of a halide in r²SCAN is typically 25 to 35% too narrow, by our tests."], "caution": "Some of these results are doubtful; see the notes after them.", "values": {"has_imaginary_modes": true, "most_imaginary_frequency_cm-1": -112, "most_imaginary_at": "Γ", "highest_frequency_cm-1": 482, "optical_frequencies_at_gamma_cm-1": [-112, -43, -43, -27, -27, 46, 46, 78, 78, 78, 93, 95, 95, 100, 122, 140, 140, 182, 182, 192, 194, 298, 299, 392, 418, 418, 482], "frequencies_at_zone_boundary_cm-1": {"q = (0, 0, 1)": [-111, -47, -47, -23, -23, 36, 36, 42, 42, 45, 58, 70, 70, 83, 83, 92, 103, 119, 151, 151, 173, 181, 181, 248, 301, 322, 411, 418, 418, 480], "q = (1/2, 0, 1/2)": [-103, -48, -34, -12, -7, 26, 39, 40, 54, 62, 66, 71, 77, 82, 88, 97, 100, 133, 141, 152, 170, 182, 211, 219, 275, 322, 367, 418, 472, 473], "q = (1/2, 1/2, 0)": [-89, -45, -42, 18, 29, 30, 33, 36, 40, 55, 57, 63, 83, 87, 90, 96, 100, 147, 151, 161, 168, 188, 189, 226, 294, 299, 312, 458, 462, 477]}, "dispersion_cm-1": {"(ζ, 0, 0)": {"ζ = 0": [-112, -43, -27, -27, -19, 0, 0, 0, 46, 73, 78, 78, 85, 93, 95, 95, 100, 122, 140, 173, 182, 182, 192, 194, 298, 299, 392, 418, 450, 482], "ζ = 1/2*": [-103, -48, -28, -25, -6, 21, 31, 42, 47, 59, 63, 64, 78, 90, 90, 99, 101, 132, 142, 167, 170, 182, 191, 226, 297, 300, 366, 418, 471, 474], "ζ = 1": [-111, -47, -47, -23, -23, 36, 36, 42, 42, 45, 58, 70, 70, 83, 83, 92, 103, 119, 151, 151, 173, 181, 181, 248, 301, 322, 411, 418, 418, 480]}, "(ζ, ζ, 0)": {"ζ = 0": [-112, -43, -27, -27, -19, 0, 0, 0, 46, 73, 78, 78, 85, 93, 95, 95, 100, 122, 140, 173, 182, 182, 192, 194, 298, 299, 392, 418, 450, 482], "ζ = 1/4*": [-104, -42, -20, -12, -12, 25, 26, 27, 46, 58, 68, 70, 83, 90, 91, 97, 100, 136, 144, 167, 172, 184, 193, 214, 297, 300, 345, 448, 453, 480], "ζ = 1/2": [-89, -45, -42, 18, 29, 30, 33, 36, 40, 55, 57, 63, 83, 87, 90, 96, 100, 147, 151, 161, 168, 188, 189, 226, 294, 299, 312, 458, 462, 477]}, "(0, 0, ζ)": {"ζ = 0": [-112, -43, -43, -27, -27, 0, 0, 0, 46, 46, 78, 78, 79, 93, 95, 95, 104, 122, 140, 140, 182, 182, 192, 243, 298, 358, 392, 418, 418, 482], "ζ = 1/2*": [-112, -47, -47, -23, -23, 27, 27, 42, 42, 60, 74, 76, 76, 78, 88, 88, 100, 121, 146, 146, 181, 181, 181, 242, 293, 349, 402, 418, 418, 481], "ζ = 1": [-111, -47, -47, -23, -23, 36, 36, 42, 42, 45, 58, 70, 70, 83, 83, 92, 103, 119, 151, 151, 173, 181, 181, 248, 301, 322, 411, 418, 418, 480]}}, "density_of_states": {"bin_width_cm-1": 25, "percent_of_modes": [4, 11, 11, 14, 2, 6, 7, 6, 3, 2, 0, 3, 3, 1, 1, 1, 1, 2, 4, 2], "percent_imaginary": 14.3}, "mean_frequency_cm-1": null, "zero_point_energy_meV_per_atom": null, "vibrational_entropy_J_per_K_mol_atoms": null, "isochoric_heat_capacity_J_per_K_mol_atoms": null}, "structure": {"cell": {"a": 6.884, "c": 10.311}, "sites": [["Cs", "2a", 0, 0, 0], ["Cs", "4d", 0, 0.5, 0.25], ["Tl", "2b", 0, 0, 0.5], ["F", "4e", 0, 0, 0.2795], ["F", "8j", 0.1905, 0.5, 0]], "relaxed_in": "r²SCAN", "starting_structure": "a calculated one from the Materials Project"}, "ground_state": {"method": "r²SCAN", "program": "our DFT code", "energy_above_hull_meV_per_atom": 66, "magnetic_order": "none"}, "notes_on_the_results": {"notes": ["There are imaginary modes at 4 of the 4 wavevectors that were calculated. The lowest calculated mode is 112i cm⁻¹ at Γ. It has 100% of its kinetic energy on F, and moves the atoms mostly perpendicular to c. F moves furthest. So the crystal would distort at 0 K, unless zero-point motion prevents it. Heat can make such a structure stable, which harmonic phonons can't show.", "The optical frequencies at Γ are without the shift of the longitudinal modes, which takes none above the highest.", "The sums over the modes don't count as values, since they need every mode to be real. With every imaginary mode, which is 14.3% of all, taken as a real one of the same size, the sums over the zone give a mean frequency of 151 cm⁻¹, a zero-point energy of 28.1 meV per atom, and at 298 K an entropy of 44.5 and a heat capacity of 23.2 J/(K·mol of atoms). The lowest gap in the spectrum runs from 104 to 119 cm⁻¹.", "The remaining notes are on the crystal's structure and ground state.", "The crystal lies 66 meV per atom above another structure of this formula, one from OQMD in space group P2_1/c."]}, "run_times": {"this_property": ["Our DFT code, r²SCAN single point, 11 runs (10 atoms, 4×4×4 k-mesh): 5 to 16 s each on 4 vCPUs (AMD EPYC), summing to 2.2 min.", "Our DFT code, r²SCAN single point, 20 runs (20 atoms, 32 k-points): 7 to 13 s each on 16 vCPUs (AMD EPYC), summing to 3.5 min.", "Our DFT code, r²SCAN DFPT permittivity and Born charges with their ground state (10 atoms, 75 k-points, further k-points of its own for the field's response): 12 s on 16 vCPUs (AMD EPYC).", "phonopy, phonon spectrum and thermal properties from given force constants (10 atoms): 3 s on 4 vCPUs (AMD EPYC).", "phonopy, phonon density of states from given force constants (10 atoms): 2 s on 4 vCPUs (AMD EPYC).", "phonopy, phonon dispersion from given force constants (10 atoms): 2 s on 4 vCPUs (AMD EPYC).", "Together these used 68 vCPU-minutes."]}}